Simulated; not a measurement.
{"property": "segregation of a dopant, solute or vacancy to a planar fault", "host": "Ir", "host_structure": "fcc", "fault": "coherent twin boundary on (1 1 1)", "guest": "Re on a site of Ir", "series": ["Guests on sites of Ir at the coherent twin boundary on (1 1 1) in fcc Ir"], "definition": "A segregation energy is that of the cell with the guest at a site, less that with it at the reference, 8.9 Å from the fault's middle. A negative one means that the fault binds the guest.", "method": "r²SCAN, with plane waves and PAW, in a fixed periodic cell of 192 sites, in which the faults lie 18 Å apart and the guest 9.4 Å from its images. The learned potential PET-MAD, which knows no charge, relaxed 15 starts, with the guest or its neighbours pushed off each site. r²SCAN relaxed every atom, from each ideal site, keeping each start's symmetry. The plane waves faded out smoothly about a cutoff of 570 eV, with Gaussian smearing of 0.2 eV, and energies are taken to zero width. It was relaxed on 4×4×1 k-points, and its energy is on 7×7×2. The DFT code's search for lower electronic states ran on each final structure, on the coarser mesh, and included magnetic ones. PBEsol and RPBE repeated the main sites as single points on r²SCAN's structures, at 330 and 330 eV. The structures were scaled by 0.996 for PBEsol and 1.011 for RPBE, which brings the pure host to that functional's own volume. There is no spin–orbit coupling, and no vibration or temperature. Neighbours are listed out to 3.32 Å, or to 1.22 times the nearest one's distance if that is more.", "known_errors": "No segregation energy has been checked directly. The changes that they imply in an intrinsic fault's energy missed their check against four measured alloys of Cu and Ag, with 5 to 10% of solute: all fell, as measured, but the median error was 75% (8 mJ/m²), and the three of Cu fell too far. Wider or longer cells, or denser k-meshes, moved the energies of ten substitutional solutes in nonmagnetic elemental metals by 0.005 eV (5%) on average, and at most by 0.02. Larger cells weren't tried in compounds. A search with three times the starts and no symmetry changed one of 13 cases drawn at random, none of them an interstitial, by over 0.01 eV. That was Ni in TiN, by 0.06, which can leave its site in several directions. A metal's expansion is an estimate, corrected by the finer mesh's stress and a guessed stiffness, and can differ by 0.05 Å from its relaxed structure's.", "doubts": ["Some of these results are doubtful; see the notes after them."], "segregation_energy_on_the_site_nearest_the_fault's_middle_eV": {"r2SCAN": -0.094, "PBEsol": -0.083, "RPBE": -0.078}, "agreement": "The methods agree on the sign. They span 0.016, or 19% of their mean size.", "sites": [{"height_ang": 0.0, "segregation_energy_eV": {"r2SCAN": -0.094, "PBEsol": -0.083, "RPBE": -0.078}, "r2SCAN": {"without_the_guest": {"stacking": "hexagonal", "neighbours_ang": "6 Ir at 2.719, 6 Ir at 2.727", "bader_charge_e": -0.02}, "neighbours_ang": "6 Ir at 2.693, 6 Ir at 2.709", "move_off_the_site_ang": 0.0, "bader_charge_e": 0.81, "segregation_on_the_coarser_mesh_eV": -0.105}}, {"height_ang": -2.23, "segregation_energy_eV": {"r2SCAN": -0.092, "PBEsol": -0.084, "RPBE": -0.078}, "r2SCAN": {"without_the_guest": {"stacking": "cubic", "neighbours_ang": "3 Ir at 2.710, 6 Ir at 2.719, 3 Ir at 2.727", "bader_charge_e": 0.01}, "neighbours_ang": "6 Ir at 2.694, 3 Ir at 2.701, 3 Ir at 2.706", "move_off_the_site_ang": 0.02, "bader_charge_e": 0.84, "segregation_on_the_coarser_mesh_eV": -0.079}}, {"height_ang": -4.44, "segregation_energy_eV": {"r2SCAN": -0.004}, "r2SCAN": {"without_the_guest": {"stacking": "cubic", "neighbours_ang": "3 Ir at 2.710, 9 Ir at 2.720", "bader_charge_e": 0.0}, "neighbours_ang": "3 Ir at 2.688, 6 Ir at 2.697, 3 Ir at 2.702", "move_off_the_site_ang": 0.0, "bader_charge_e": 0.84, "segregation_on_the_coarser_mesh_eV": -0.006}}, {"height_ang": -6.66, "segregation_energy_eV": {"r2SCAN": 0.024}, "r2SCAN": {"without_the_guest": {"stacking": "cubic", "neighbours_ang": "12 Ir at 2.720", "bader_charge_e": 0.0}, "neighbours_ang": "9 Ir at 2.697, 3 Ir at 2.703", "move_off_the_site_ang": 0.0, "bader_charge_e": 0.83, "segregation_on_the_coarser_mesh_eV": 0.028}}, {"height_ang": -8.88, "role": "the reference", "stands_at_eV": 0.0, "r2SCAN": {"without_the_guest": {"stacking": "cubic", "neighbours_ang": "12 Ir at 2.719", "bader_charge_e": 0.0}, "neighbours_ang": "12 Ir at 2.698", "move_off_the_site_ang": 0.0, "bader_charge_e": 0.83}}], "change_in_the_fault's_energy_for_each_percent_of_those_sites_mJ_per_m2": {"about": "It's an estimate for dilute guests spread at random, with no segregation. One part sums the energies on the 5 atomic planes of Ir nearest the fault, and is uncertain by about 3.0, from the reference alone. The other is from the fault's own stress, as each per cent changes the lattice by +0.006%, taken as alike along all axes.", "r2SCAN": -7.3, "its_parts": {"from_the_sites": -7.2, "from_the_lattice": -0.1}}, "relaxation_volume_at_the_reference_from_the_cell's_pressure_r2SCAN_ang3": 0.3, "clean_fault_r2SCAN": {"energy_mJ_per_m2": 203, "expansion_along_the_normal_ang": 0.0, "volume_for_each_site_ang3": 14.22}, "perfect_crystal_r2SCAN": {"space_group": "Fm-3m (225)", "unstrained_cell_to_which_the_indices_refer": {"a_ang": 3.845, "b_ang": 3.845, "c_ang": 3.845, "alpha": 90.0, "beta": 90.0, "gamma": 90.0}, "bulk_modulus_at_fixed_shape_and_sites_GPa": 377}, "structures_r2SCAN": {"about": "The atoms are those nearest the guest, in Å from it, with z along the fault's normal.", "cell_ang": [[8.157, -4.709, 0.0], [0.0, 9.419, 0.0], [0.0, 0.0, 35.528]], "at_a_height_of_0.0_ang": ["Re 0.000 0.000 0.000", "Ir -1.345 0.777 -2.199", "Ir -1.345 0.777 2.199", "Ir 0.000 -1.553 -2.199", "Ir 0.000 -1.553 2.199", "Ir 1.345 0.777 -2.199", "Ir 1.345 0.777 2.199", "Ir 1.354 2.346 0.000", "Ir 2.709 -0.001 0.000", "Ir -1.355 -2.346 0.000", "Ir 1.355 -2.346 0.000", "Ir -2.709 -0.001 0.000", "Ir -1.354 2.346 0.000", "Ir -2.724 -1.573 -2.231", "Ir -2.724 -1.573 2.231", "Ir 2.724 -1.573 -2.231", "Ir 2.724 -1.573 2.231", "Ir 0.000 3.146 -2.231", "Ir 0.000 3.146 2.231", "Ir -1.358 -0.784 -4.431", "Ir -1.358 -0.784 4.431", "Ir 0.000 1.568 -4.431", "Ir 0.000 1.568 4.431", "Ir 1.358 -0.784 -4.431", "Ir 1.358 -0.784 4.431", "Ir 4.077 2.354 0.000", "Ir 0.000 -4.708 0.000", "Ir -4.077 2.354 0.000", "Ir 4.076 0.786 -2.229", "Ir 4.076 0.786 2.229"], "at_the_reference": ["Re 0.000 0.000 0.000", "Ir 1.348 2.336 0.000", "Ir 2.697 0.000 0.000", "Ir -1.348 -2.336 0.000", "Ir 1.348 -2.336 0.000", "Ir -2.697 0.000 0.000", "Ir -1.348 2.336 0.000", "Ir 1.349 0.779 -2.204", "Ir -1.349 -0.779 2.204", "Ir 1.349 -0.779 2.204", "Ir 0.000 -1.558 -2.204", "Ir 0.000 1.558 2.204", "Ir -1.349 0.779 -2.204", "Ir 2.724 1.573 2.223", "Ir -2.724 -1.573 -2.223", "Ir 0.000 -3.146 2.223", "Ir 2.724 -1.573 -2.223", "Ir -2.724 1.573 2.223", "Ir 0.000 3.146 -2.223", "Ir 1.357 0.784 4.440", "Ir -4.077 -0.786 2.219", "Ir 2.720 3.138 -2.219", "Ir -2.720 -3.138 2.219", "Ir 4.077 0.786 -2.219", "Ir -1.357 -0.784 -4.440", "Ir -1.358 -3.924 -2.219", "Ir 0.000 -1.567 4.440", "Ir 1.357 -0.784 -4.440", "Ir 2.720 -3.138 2.219", "Ir 1.358 -3.924 -2.219"]}, "notes_on_the_results": {"doubts": ["The two farthest sites differ by 0.024 eV, or 26% of the largest energy near the fault, so the reference is that uncertain."]}, "run_times": ["r²SCAN relaxation of the perfect crystal, in the DFT code (1 atoms): 14 s on 8 vCPUs (AMD EPYC).", "r²SCAN relaxation of a fault, with single points of it and of the perfect crystal, in the DFT code, in which at least one calculation stopped for want of memory (16 atoms): 831 s on 16 vCPUs (AMD EPYC).", "a search of a guest's sites and forms on the learned potential PET-MAD (192 atoms): 82 s on 16 vCPUs (AMD EPYC).", "r²SCAN runs of the wide cell without a guest, in the DFT code (192 atoms): 179 s on 16 vCPUs (AMD EPYC).", "r²SCAN runs of the wide cell without a guest, in the DFT code (192 atoms): 569 s on 32 vCPUs (AMD EPYC).", "r²SCAN relaxation and single point of a guest at one site, in the DFT code, 5 runs (192 atoms): 1,835 to 3,390 s each on 32 vCPUs (AMD EPYC).", "PBEsol search for the perfect crystal's volume, in the DFT code (1 atoms): 5 s on 8 vCPUs (AMD EPYC).", "PBEsol single points on r²SCAN's structures, in the DFT code, 3 runs (192 atoms): 1,022 to 1,656 s each on 16 vCPUs (AMD EPYC).", "RPBE search for the perfect crystal's volume, in the DFT code (1 atoms): 4 s on 8 vCPUs (AMD EPYC).", "RPBE single points on r²SCAN's structures, in the DFT code, 3 runs (192 atoms): 1,021 to 2,202 s each on 16 vCPUs (AMD EPYC, Intel Xeon)."]}